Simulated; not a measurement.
{"formula": "MnNiSb", "space_group": "F-43m", "property": "relaxed structure and ground state", "method": {"name": "r²SCAN+D4", "program": "dft", "in_general": "The crystal is relaxed with density functional theory in a plane-wave PAW code, using r²SCAN+D4, with spin. That is r²SCAN, a meta-GGA functional, with the D4 correction for dispersion forces. DFT starts from a learned potential's guess (PET-MAD or PET-OMat) where that lies near the starting structure, and from the starting structure too where the guess goes far. A few collinear magnetic orders are tried wherever a moment survives, and the relaxation keeps the starting symmetry unless such an order lowers it. All this is at 0 K, for perfectly ordered crystals, without zero-point energy, spin–orbit coupling or a Hubbard U. D4 adds an attraction between pairs of atoms, whose strength goes by their elements, their numbers of neighbours and their estimated charges, and a term for triples. For many elements the pairs' strength can change abruptly with the number of neighbours, which put steps of up to 40 meV per atom in the energies of their measured crystals as we scaled the cells. Such steps turned up with Be, Na, Mg, K, Ca, Cr, Mn, Fe, Co, Ni, Rb, Sr, Tc, Ru, Pd, In, Sn, Cs, Ba, Eu, Re, Os, Tl and Pb, though seldom with some of them. Smaller ones, of up to about 7 meV per atom, also turned up with some of the other elements, most often Mo and W.", "caveats": ["In our tests, without D4, r²SCAN made most magnetic metals' net moments too large, a few by over half. A weak moment can be several times too large, and even a large one may not be real."]}, "notes": ["In our tests, without D4, r²SCAN made most magnetic metals' net moments too large, a few by over half. A weak moment can be several times too large, and even a large one may not be real.", "The dispersion term of r²SCAN+D4 can change abruptly with an atom's number of neighbours. As we scaled measured crystals' cells, this put steps of up to 36 meV per atom in the energies of some with Mn, and of up to 12 meV per atom in the energies of some with Ni. We didn't check this crystal or its elements' references for such a step. One could make its cell and energy wrong."], "structure": {"cell": {"a": 5.869}, "sites": [["Mn", "4a", 0, 0, 0], ["Ni", "4c", 0.25, 0.25, 0.25], ["Sb", "4b", 0.5, 0.5, 0.5]], "relaxed_in": "r²SCAN+D4", "starting_structure": "a measured one from the Crystallography Open Database", "before_relaxation": {"space_group": "F-43m", "cell": {"a": 5.927}, "sites": [["Mn", "4a", 0, 0, 0], ["Ni", "4c", 0.25, 0.25, 0.25], ["Sb", "4b", 0.5, 0.5, 0.5]]}}, "values": {"volume_Å3_per_atom": 16.85, "density_g_per_cm3": 7.73, "formation_energy_eV_per_atom": -0.388, "band_gap_eV": 0.0, "magnetic_order": "ferromagnetic", "net_spin_moment_μB_per_formula_unit": 4.05, "largest_atomic_spin_moment_μB": 3.86}, "measured": ["Measured at an unlisted temperature: a = 5.927 Å (Otto et al., Journal of Physics: Condensed Matter 1, 2341, 1989; COD 1538915). The relaxed volume is 2.9% smaller."], "notes_on_the_results": {"notes": ["Relaxed MnNiSb: space group F-43m, 3 atoms in the primitive cell, 16.85 Å³ per atom, 7.73 g/cm³", "Neighbours: Mn has 4 Ni at 2.54 Å and 6 Sb at 2.93 Å. Ni has 4 Sb at 2.54 Å and 4 Mn at 2.54 Å. Sb has 4 Ni at 2.54 Å and 6 Mn at 2.93 Å.", "Formation energy: −0.388 eV per atom, from antiferromagnetic δ-Mn (space group Im-3m, not its usual form), ferromagnetic fcc Ni (space group Fm-3m) and rhombohedral Sb (space group R-3m).", "Magnetism: ferromagnetic, with a net moment of 4.05 μB per formula unit (μ₀M = 0.933 T). The moments within atomic spheres, whose radii are about 0.4 of each atom's shortest bond and so grow with it, are Mn 3.86, Ni 0.19, Sb −0.06 μB.", "This is the lowest state found from five collinear starts. On the structure relaxed from parallel spins, rougher runs with fewer k-points give the states these energies in meV per Mn, by the share of Mn–Mn pairs that are opposed: parallel, 0; 1/4 at 4.15 Å and half at 5.87 Å, +85; 2/3 at 4.15 Å and none at 5.87 Å, +168; 2/3 at 4.15 Å and 1/3 at 5.87 Å, +194. With each relaxed and with the full k-points, the best other state of short period lies 168 meV per Mn higher. An order that turns over less often, as with two layers up and two down, or unevenly, as with one spin in four, lies closer to parallel spins, at +85 meV per Mn in the rougher runs, but isn't counted as the best other state. The list leaves out further states, from +205 up.", "Band gap (r²SCAN+D4): none, so it is a metal. The density of states at the Fermi level, averaged over about 0.1 eV, is 0.29 per eV per atom. Its spin polarisation is 58%, in favour of the majority spin. It isn't a half-metal: the minority spin has a gap of 0.55 eV, but the Fermi level lies 0.18 eV below it."]}, "run_times": {"this_calculation": ["r²SCAN+D4 single point, 9 runs (spin-polarised): from 5 s (3 atoms, 6×6×6 k-mesh) to 64 s (6 atoms, 864 k-points) on 4 vCPUs (AMD EPYC), summing to 3.2 min.", "r²SCAN+D4 relaxation (3 atoms, 9×9×9 k-mesh, spin-polarised, 3 steps): 19 s on 4 vCPUs (AMD EPYC).", "r²SCAN+D4 relaxation, 2 runs (spin-polarised): 40 s (6 atoms, 392 k-points, 4 steps) and 48 s (3 atoms, 16×16×16 k-mesh, 3 steps) on 16 vCPUs (AMD EPYC).", "r²SCAN+D4 single point with band energies, 3 runs (3 atoms, 16×16×16 k-mesh, spin-polarised): from 26 s (bands at 22 k-points) to 36 s (bands at 145 k-points) on 4 vCPUs (AMD EPYC), summing to 89 s.", "Together these used 43 vCPU-minutes."]}}